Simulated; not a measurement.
{"formula": "V4AlSn", "space_group": "Cmmm", "property": "optical response and colour of a metal", "method": {"name": "r²SCAN", "program": "dft", "known_error": "In our tests on 21 metals, its reflectance near 633 nm missed the measured one by 4 percentage points in the median, but by 19 to 28 in copper, TiN and AuAl₂, and in an earlier test by 38 in VN."}, "notes": ["The spectrum is that of independent particles, without local fields or spin–orbit coupling. The free electrons' damping isn't calculated, but taken as 0.1 eV. The transitions between bands are smeared by 0.1 eV, and their lifetimes, which would smooth peaks and dips, are left out.", "A reflectance is a flat surface's at normal incidence, and the colour is that of its mirror reflection in daylight. They and ε are means over polarisations. The film is free-standing and has that mean ε, and the sunlight is AM1.5G. The sphere is far smaller than the wavelength, and a value for a range is a mean over photon energy.", "These are the figures of the magnetic order that is given, and can change much with that order. The plasma energy and colour can be far off if the moments are false.", "The lowest plasmon is taken as the first energy at which ε₁ rises through zero with an ε₂ under 2, or under 5 if that zero is sharp. The strongest peak of energy loss can lie far higher. Over 8 eV ε₁ often grazes zero, so the plasmon can be many eV wide, and another zero could have counted. Its energy hasn't been tested against measurement.", "The remaining notes are on the crystal's structure and ground state.", "r²SCAN can give a metal moments that are too large, or that the real one lacks, and can choose the wrong order."], "values": {"unscreened_plasma_energy_of_free_electrons_eV": 2.06, "least_unscreened_plasma_energy_over_polarisations_eV": 0.68, "polarisation_of_plasmon_and_onset": "along c", "lowest_plasmon_eV": 17.87, "interband_onset_eV": null, "reflectance_percent": {"450 nm": 53, "550 nm": 54, "633 nm": 52, "650 nm": 53}, "permittivity_at_633_nm": {"ε1": 15, "ε2": 25}, "interband_ε2": {"0.5 eV": 11, "0.75 eV": 15, "1 eV": 17, "1.25 eV": 17, "1.5 eV": 20, "2 eV": 25, "3 eV": 24, "5 eV": 8.8}, "colour_CIELAB": {"L*": 78, "a*": -1, "b*": 0, "C*": 1}, "sunlight_absorbed_by_an_opaque_piece_percent": 48, "daylight_through_a_10_nm_film_percent": 16, "width_of_hyperbolic_range_eV": 0.0, "absorption_of_a_small_sphere_in_water_um2_per_um3": {"400 to 700 nm": 8.5, "700 to 1350 nm": 2.5}, "mean_interband_ε2_from_800_to_2500_nm": 16}, "structure": {"cell": {"a": 4.575, "b": 8.813, "c": 4.556}, "sites": [["V", "4i", 0, 0.3157, 0], ["V", "4j", 0, 0.178, 0.5], ["Al", "2a", 0, 0, 0], ["Sn", "2c", 0.5, 0, 0.5]], "relaxed_in": "r²SCAN", "starting_structure": "a calculated one from the Alexandria database"}, "ground_state": {"method": "r²SCAN", "program": "dft", "energy_above_hull_meV_per_atom": 38, "magnetic_order": "antiferromagnetic"}, "notes_on_the_results": {"notes": ["The free electrons' plasma energy is 2.06 eV (2.4 along a, 0.7 along b and 2.6 along c). The plasmon is given for light polarised along c, where the crystal conducts best. That polarisation's ε₁ first rises through zero at 0.48 eV, but with an ε₂ of 20 that is too damped to count as a plasmon. The lowest zero that is sharp, or has little loss, is the plasmon at 17.87 eV.", "Up to 8 eV, the mean ε₂ of the transitions between bands has a local peak of 29 at 1.8 eV. For light polarised along c, the ε₂ of the transitions between bands is already over 1 at 0.3 eV, the lowest energy that is looked at, so no onset is given. A clear window, in which it stays under 1 just above the plasmon, is looked for only where the plasmon lies under 5 eV.", "The absorption of a small sphere of it in water has no strong, clear peak between 0.5 and 5 eV, but rises to 59 μm² per μm³ by 5 eV. The sphere's plasmon needs ε₁ near −3.5 and a small ε₂.", "From 6.40 eV to 6.92 eV, ε₁ is negative for one polarisation and positive for another, and that is the widest of several such stretches. But to count as hyperbolic it has to be larger in size than ε₂ in both, and no such range is 0.05 eV wide. Within that stretch it comes nearest at 6.76 eV, where ε is −3.3 + 8.6i along a, 0.99 + 7.0i along b and −4.1 + 9.0i along c."]}, "run_times": {"this_property": ["r²SCAN single point with independent-particle optics (6 atoms, 972 k-points, 84 bands, k·p interpolation between the k-points, spin-polarised): 2.7 min on 4 vCPUs (AMD EPYC)."]}}